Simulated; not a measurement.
{"formula": "TlBi3O4I2", "space_group": "Amm2", "property": "orbital make-up of the electronic states", "method": {"name": "r²SCAN, with Löwdin's projections of the states", "program": "our DFT code", "known_error": "In our tests on 61 crystals, our DFT code and VASP agreed within 0.05 eV on a centre and 1 point on a share nine times in ten, but another choice of orbitals often changes a share by 10 to 60% of itself, and typically moves a centre by 0.1 eV, or by 0.3 for an early metal's d and 0.7 for a metal's p."}, "notes": ["Our DFT code projects the states on free atoms' orbitals, made orthogonal by Löwdin's method, and our own script averages over energy, so counts and shares are approximate.", "A shell's centre is the mean energy of the middle 80% of its filled states, over all its element's atoms, and its marks are the means around their 10% and 90% points. Its count includes its share of the bonds, so a formally empty shell has one too.", "What a shell has below the lowest energy that is counted, as in the 2s bands of N, O and F, is left out, so its count can be short.", "Energies are from the valence-band top, and states are counted down to −12 eV, or −17 for Tl 6s and Bi 6s. A shell may have gaps between its marks, so its centre is a mean and needn't be a level. Weight in a distant band can pull a mark far out, and the centre too.", "The shares of the highest filled and the lowest empty state are means over any states that are degenerate with them. Those within 0.3 eV can differ, since a flatter band nearby can outweigh that state.", "The rest of the states lies in shells that aren't named, such as most elements' outer s, or in no orbital, as between the atoms.", "These states are calculated without spin–orbit coupling, which would split Bi 6p, I 5p and Tl 6p.", "The remaining notes are on the crystal's structure and ground state.", "The gap in r²SCAN is typically 20 to 30% too narrow, by our tests.", "With spin–orbit coupling a gap in r²SCAN is usually too narrow, so it needn't be nearer the real one than the gap without."], "values": {"filled_shells": {"Tl 6s": {"electrons_per_atom": 1.9, "centre_eV": -3.14, "lower_mark_eV": -5.1, "upper_mark_eV": -0.2}, "Tl 6p": {"electrons_per_atom": 0.8, "centre_eV": -2.94, "lower_mark_eV": -9.0, "upper_mark_eV": -1.4}, "Bi 6s": {"electrons_per_atom": 1.8, "centre_eV": -9.08, "lower_mark_eV": -10.7, "upper_mark_eV": -2.0}, "Bi 6p": {"electrons_per_atom": 1.5, "centre_eV": -3.75, "lower_mark_eV": -5.3, "upper_mark_eV": -1.8}, "O 2p": {"electrons_per_atom": 5.0, "centre_eV": -3.03, "lower_mark_eV": -6.1, "upper_mark_eV": -1.2}, "I 5p": {"electrons_per_atom": 5.4, "centre_eV": -1.4, "lower_mark_eV": -3.3, "upper_mark_eV": -0.4}}, "shares_within_0.3_eV_of_the_valence_band_top_percent": {"I 5p": 46, "O 2p": 25, "Tl 6s": 24, "Bi 6s": 3, "Bi 6p": 1, "the rest": 2}, "shares_within_0.3_eV_of_the_conduction_band_bottom_percent": {"Bi 6p": 71, "I 5p": 6, "Tl 6p": 5, "O 2p": 2, "Tl 6s": 1, "Bi 6s": 1, "the rest": 14}, "shares_of_the_highest_filled_state_percent": {"I 5p": 51, "Tl 6s": 23, "O 2p": 23, "Bi 6s": 2, "the rest": 1}, "shares_of_the_lowest_empty_state_percent": {"Bi 6p": 72, "Tl 6p": 7, "I 5p": 4, "O 2p": 1, "the rest": 17}}, "structure": {"cell": {"a": 5.732, "b": 5.715, "c": 14.241}, "sites": [["Tl", "2a", 0, 0, 0], ["Bi", "2a", 0, 0, 0.3051], ["Bi", "2b", 0.5, 0, 0.4575], ["Bi", "2b", 0.5, 0, 0.8056], ["O", "8f", 0.2635, 0.2365, 0.3804], ["I", "2a", 0, 0, 0.6629], ["I", "2b", 0.5, 0, 0.149]], "relaxed_in": "r²SCAN", "starting_structure": "a calculated one, made by putting other elements into a structure from the Materials Project or the Crystallography Open Database and relaxing it with the learned potential PET-OMat"}, "ground_state": {"method": "r²SCAN", "program": "our DFT code", "energy_above_hull_meV_per_atom": 34, "magnetic_order": "none"}, "run_times": {"this_property": ["Our DFT code, r²SCAN single point with density of states (10 atoms, 5×5×5 k-mesh, 1,210-point k-mesh for the density of states): 54 s on 16 vCPUs (Intel Xeon)."]}}